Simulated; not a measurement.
{"property": "hyperfine couplings of a paramagnetic defect, as ESR and ENDOR would see them", "host": "polar orthorhombic HfO₂", "formula": "HfO2", "defect": "Si on a site of Hf next to Y on a site of Hf", "symbol": "Si_Hf–Y_Hf", "charge": 0, "spin_S": "1/2", "method": "Every coupling is calculated by DFT, and not measured, in the plane-wave PAW program VASP 6.6.1 (a patched build), with the tensors as in Szász, Hornos, Marsman and Gali (Phys. Rev. B 88, 075202). Each is under its method's name: the screened hybrid HSE06; DD-PBE0, an unscreened hybrid with a share of 1/ε∞ = 0.212 of exact exchange (with ε∞ from r²SCAN in our DFT code); the meta-GGA r²SCAN; or the GGA PBEsol. With less exact exchange a trapped carrier tends to spread further. The cell has 144 sites, on r²SCAN's lattice from our DFT code, with the Γ point alone, a cutoff of 400 eV and the PAW files Hf_sv, O, Si_GW and Y_sv. The starting structure and the spin came from an earlier search over sites, shapes and spins, in r²SCAN and HSE06 in our DFT code. HSE06 relaxed it at that spin, aiming at forces under 0.05 eV/Å. Each method was then made self-consistent at that one structure and spin, from HSE06's orbitals. The contact term includes VASP's perturbative term for the core's polarisation at O, which VASP finds with a GGA's potential in every method. It leaves out the frozen core's polarisation at Hf, Si and Y. No quadrupole coupling is given for Hf, as the field gradient there depends too much on the PAW file or on spin–orbit coupling. The calculation is scalar-relativistic, with no spin–orbit coupling, and so has no g shift and no orbital term. It has no vibrations either. Nuclear spins, moments and abundances are from EasySpin's table, after Stone (IAEA INDC(NDS)-0658 and 0650).", "lab_check": "For nuclei other than transition-metal guests' own, the method passed its check against 73 measured couplings of 45 centres: HSE06's median error in a coupling's size was 7%, with 65 within 30%. DD-PBE0's was 7%, r²SCAN's 10% and PBEsol's 19%. HSE06's median error in 16 measured quadrupole couplings' sizes was 8%, and 58 of 71 centres had the point group of their source's model. Signs weren't checked, and many of the measured values were read from abstracts or from others' tables. Another 8 measured centres have no finished calculation.", "known_error": "In tests in HSE06 on a few centres, the largest coupling of the atom with the most spin changed by up to 7% in a cell twice as large (5 centres, in SiC, AlN, Si₃N₄ and HfO₂), by up to 3% with a higher cutoff and finer grids (9 centres), and by under 1% when relaxed further (10). In the first two of those tests, weaker couplings changed by up to 11% and 6%. All of those were at the Γ point. For five more centres in smaller cells of InGaZnO₄, In₂O₃ and ZnO, three of them at a mean-value point, the higher cutoff and finer grids changed none by over 4%. In narrower gaps the spin reaches further, and the errors are larger: for Se⁺ in Si, in PBEsol, 512 sites on a mesh changed the nearest Si's coupling by about 20%, and a weaker one by over a factor of two. Each PAW file was tested on a few small radicals or free ions, against all-electron X2C in PySCF in the same functional, with the coupling's operator by our own code. Each isotope below has VASP's error in a for the worst test with s-like spin, and for the worst with pure p or d spin, whose a comes from polarisation alone, where there was such a test. Those errors are percentages of the all-electron HSE06 value, and a positive one lies on the side away from zero. With p or d spin, much of r²SCAN's and PBEsol's difference from HSE06 in a is this error in the core's treatment, so b and the atoms' spins compare the functionals more fairly. The field gradients weren't tested in that way. Quadrupole couplings of B, Zn, Ga, Ge and In may be somewhat off. Searching 61 defects again, with three times the random moves, found a lower state at 7 of their 183 stable charges (4%).", "definitions": "Couplings are for H = S·A·I, with the state's whole spin S, and include the sign of the isotope's magnetic moment. The isotropic part a is the contact term. The axial part b is half of the dipolar principal value of largest size, so an axial tensor has a + 2b along its axis and a − b across it. At g = 2, 28.0 MHz splits a line by 1 mT. Vzz is the electric field gradient's principal value of largest size, and η is |Vxx − Vyy|/|Vzz|. In the methods other than HSE06, b and Vzz are from the principal values whose axes lie nearest to HSE06's. An atom's spin is the net spin, in electrons, of all the space that is nearer to it than to any other atom, so a vacancy's is shared among its neighbours. The parts by angular momentum are those within its PAW sphere, which misses much of a diffuse orbital and can take in some of a neighbour's. Places are in Å from the defect's middle. They and the axes are in the Cartesian frame of the primitive cell below. A small v is a vacancy.", "notes": ["The search met a lower state, at this charge or another, in which the host had rearranged further or another defect had formed. That state wasn't taken as a start.", "In the search for starts this host's cell held electrons even around isovalent Zr, so a weakly held electron may be partly the host's own."], "structure_in_HSE06": {"in_words": "One Si lies on a 7-fold site of Hf, with 4 O at 1.67 to 1.71 Å. One Y lies on a 7-fold site of Hf, with 8 O at 2.21 to 2.81 Å. Those two atoms are 3.53 Å apart.", "atoms_as_element_x_y_z_spin": ["Si 0.04 -1.26 -1.24 0.00", "Y -0.04 1.26 1.24 0.00", "O 0.86 -0.49 0.01 0.01", "O -0.61 0.07 -2.04 0.01", "O -1.00 -2.25 -0.33 0.00", "O 0.91 -2.19 -2.38 0.03", "O 1.28 2.46 2.54 0.00", "O -0.78 0.31 3.15 0.00", "O -1.92 0.29 0.43 0.00", "O -1.23 2.75 -0.09 0.00", "O 1.50 2.47 -0.05 0.00", "O -1.41 2.75 2.53 0.00", "O -1.64 -2.50 -2.75 0.00", "O 1.56 -2.89 0.07 0.00", "O 2.40 -0.16 -2.19 0.61", "O 1.80 -0.20 2.79 0.00", "O 4.53 0.35 -2.08 0.34"]}, "spin_on_all_atoms_by_element": {"HSE06": {"Hf": -0.03, "O": 1.03, "Si": 0.0, "Y": 0.0}, "DD-PBE0": {"Hf": -0.03, "O": 1.03, "Si": 0.0, "Y": 0.0}, "r²SCAN": {"Hf": -0.03, "O": 1.03, "Si": 0.0, "Y": 0.0}, "PBEsol": {"Hf": -0.02, "O": 1.02, "Si": 0.0, "Y": 0.0}}, "isotopes": {"²⁹Si": {"I": "1/2", "γ/2π_MHz/T": -8.465, "natural_abundance_percent": 4.6832, "tests_on_radicals": {"with s-like spin": {"all_electron_a_in_HSE06_MHz": -416, "VASP's_error_percent": {"HSE06": 1, "r²SCAN": -5, "PBEsol": 2}}, "with pure p spin": {"all_electron_a_in_HSE06_MHz": -145, "VASP's_error_percent": {"HSE06": 3, "r²SCAN": -15, "PBEsol": 8}}, "VASP's_error_in_b_in_HSE06_percent": -1}}, "⁸⁹Y": {"I": "1/2", "γ/2π_MHz/T": -2.095, "natural_abundance_percent": 100.0, "tests_on_radicals": {"with pure d spin": "none", "with s-like spin": {"all_electron_a_in_HSE06_MHz": -782, "VASP's_error_percent": {"HSE06": 3, "r²SCAN": 4, "PBEsol": 3}}, "VASP's_error_in_b_in_HSE06_percent": 8}}, "¹⁷O": {"I": "5/2", "γ/2π_MHz/T": -5.774, "Q_barn": -0.0256, "natural_abundance_percent": 0.038, "tests_on_radicals": {"with s-like spin": {"all_electron_a_in_HSE06_MHz": -275, "VASP's_error_percent": {"HSE06": 3, "r²SCAN": 15, "PBEsol": 6}}, "with pure p spin": {"all_electron_a_in_HSE06_MHz": -58.8, "VASP's_error_percent": {"HSE06": 5, "r²SCAN": 69, "PBEsol": 19}}, "VASP's_error_in_b_in_HSE06_percent": 2}}, "¹⁷⁷Hf": {"I": "7/2", "γ/2π_MHz/T": 1.728, "Q_barn": 3.37, "natural_abundance_percent": 18.6, "tests_on_radicals": {"with pure d spin": "none", "with s-like spin": {"all_electron_a_in_HSE06_MHz": 511, "VASP's_error_percent": {"HSE06": 10, "r²SCAN": 10, "PBEsol": 12}}, "VASP's_error_in_b_in_HSE06_percent": -7}}}, "about_the_shells": "No symmetry was imposed on the runs. The approximate point group has those of the crystal's operations that keep the nearby atoms within 0.07 Å (0.2 Å in a flexible network, if its bonds match), and the main spins and their couplings within 15%, in HSE06 or on a mesh if one was run. Spins and tensors are averaged over it, since the supercell and its k-point often have less symmetry than the defect. Where they split like nuclei by more than that, the group found is too low. A shell is the nuclei of one element that lie about as far from the defect's middle and whose principal values match within about 5% of the largest, by symmetry or by chance. Its values are their mean, and its place, neighbours and axis are those of one of them. Only the defect's own atoms, those with the most spin and the most strongly coupled are given, and none that lies nearly as close to the defect's image in the next cell. The values are for one frozen structure, whose spin can be gathered on fewer atoms than ESR finds. A real centre that hops or tunnels between like distortions shows their average, and one on another of the host's sites may differ.", "approximate_point_group": "C1", "shells": [{"nucleus": "²⁹Si", "count": 1, "role": "the defect's own", "place_Å": "0.04 -1.26 -1.24", "from_the_nearest_atom_with_the_most_spin_Å": 2.77, "neighbours": "4 O at 1.67 to 1.71 Å", "spin_on_each_atom": {"HSE06": -0.002, "DD-PBE0": -0.002, "r²SCAN": -0.002, "PBEsol": -0.001}, "spin_in_its_sphere_in_HSE06": {"p": -0.001, "d": -0.001}, "isotropic_a_MHz": {"HSE06": 2.17, "DD-PBE0": 2.18, "r²SCAN": 2.68, "PBEsol": 3.06}, "axial_b_MHz": {"HSE06": -0.38, "DD-PBE0": -0.38, "r²SCAN": -0.36, "PBEsol": -0.39}, "principal_values_in_HSE06_MHz": [2.57, 2.53, 1.41], "axis_of_b_in_HSE06": "0.83 0.44 -0.35"}, {"nucleus": "⁸⁹Y", "count": 1, "role": "the defect's own", "place_Å": "-0.04 1.26 1.24", "from_the_nearest_atom_with_the_most_spin_Å": 4.44, "neighbours": "8 O at 2.21 to 2.81 Å", "spin_on_each_atom": {"HSE06": 0.0, "DD-PBE0": 0.0, "r²SCAN": 0.0, "PBEsol": 0.0}, "isotropic_a_MHz": {"HSE06": 0.12, "DD-PBE0": 0.09, "r²SCAN": 0.18, "PBEsol": 0.16}, "axial_b_MHz": {"HSE06": 0.03, "DD-PBE0": 0.03, "r²SCAN": 0.03, "PBEsol": 0.03}, "principal_values_in_HSE06_MHz": [0.18, 0.11, 0.08]}, {"nucleus": "¹⁷O", "count": 1, "role": "the one with the most spin in HSE06", "place_Å": "2.40 -0.16 -2.19", "neighbours": "2 Hf at 1.99 to 2.05 Å and 1 O at 2.19 Å", "spin_on_each_atom": {"HSE06": 0.607, "DD-PBE0": 0.594, "r²SCAN": 0.564, "PBEsol": 0.501}, "spin_in_its_sphere_in_HSE06": {"s": 0.01, "p": 0.515}, "isotropic_a_MHz": {"HSE06": -45.7, "DD-PBE0": -42.1, "r²SCAN": -76.5, "PBEsol": -25.6}, "core's_part_of_a_in_HSE06_MHz": 83.5, "axial_b_MHz": {"HSE06": -97.1, "DD-PBE0": -95.2, "r²SCAN": -90.9, "PBEsol": -78.4}, "principal_values_in_HSE06_MHz": [-240, 52.4, 50.5], "axis_of_b_in_HSE06": "0.99 0.11 -0.08", "quadrupole_coupling_eQVzz/h_MHz": {"HSE06": -10.3, "DD-PBE0": -10.1, "r²SCAN": -9.34, "PBEsol": -7.99}, "η_in_HSE06": 0.33}, {"nucleus": "¹⁷O", "count": 1, "place_Å": "4.53 0.35 -2.08", "from_the_nearest_atom_with_the_most_spin_Å": 2.19, "neighbours": "3 Hf at 2.08 to 2.22 Å and 1 O at 2.19 Å", "spin_on_each_atom": {"HSE06": 0.345, "DD-PBE0": 0.349, "r²SCAN": 0.348, "PBEsol": 0.346}, "spin_in_its_sphere_in_HSE06": {"s": 0.01, "p": 0.299}, "isotropic_a_MHz": {"HSE06": -65.8, "DD-PBE0": -62.2, "r²SCAN": -78.5, "PBEsol": -44.8}, "core's_part_of_a_in_HSE06_MHz": 49.0, "axial_b_MHz": {"HSE06": -57.2, "DD-PBE0": -57.6, "r²SCAN": -57.1, "PBEsol": -54.6}, "principal_values_in_HSE06_MHz": [-180, -9.23, -7.94], "axis_of_b_in_HSE06": "0.92 0.35 0.18", "quadrupole_coupling_eQVzz/h_MHz": {"HSE06": -4.24, "DD-PBE0": -4.31, "r²SCAN": -4.22, "PBEsol": -4.15}, "η_in_HSE06": 0.15}, {"nucleus": "¹⁷⁷Hf", "count": 1, "place_Å": "2.85 1.54 -1.25", "from_the_nearest_atom_with_the_most_spin_Å": 1.99, "neighbours": "7 O at 1.99 to 2.24 Å", "spin_on_each_atom": {"HSE06": -0.015, "DD-PBE0": -0.014, "r²SCAN": -0.013, "PBEsol": -0.009}, "spin_in_its_sphere_in_HSE06": {"s": -0.001, "p": -0.001, "d": -0.014}, "isotropic_a_MHz": {"HSE06": -23.8, "DD-PBE0": -22.8, "r²SCAN": -22.5, "PBEsol": -18.5}, "axial_b_MHz": {"HSE06": -0.68, "DD-PBE0": -0.64, "r²SCAN": -0.64, "PBEsol": -0.42}, "principal_values_in_HSE06_MHz": [-25.1, -23.8, -22.4]}, {"nucleus": "¹⁷⁷Hf", "count": 1, "place_Å": "2.51 -1.29 -3.89", "from_the_nearest_atom_with_the_most_spin_Å": 2.05, "neighbours": "7 O at 2.03 to 2.37 Å", "spin_on_each_atom": {"HSE06": -0.007, "DD-PBE0": -0.007, "r²SCAN": -0.007, "PBEsol": -0.005}, "spin_in_its_sphere_in_HSE06": {"d": -0.008}, "isotropic_a_MHz": {"HSE06": -15.5, "DD-PBE0": -14.8, "r²SCAN": -15.2, "PBEsol": -12.2}, "axial_b_MHz": {"HSE06": -0.52, "DD-PBE0": -0.5, "r²SCAN": -0.48, "PBEsol": -0.35}, "principal_values_in_HSE06_MHz": [-16.5, -15.4, -14.5], "axis_of_b_in_HSE06": "-0.46 0.56 0.69"}, {"nucleus": "¹⁷O", "count": 1, "place_Å": "0.91 -2.19 -2.38", "from_the_nearest_atom_with_the_most_spin_Å": 2.53, "neighbours": "1 Si at 1.71 Å and 3 Hf at 2.28 to 2.72 Å", "spin_on_each_atom": {"HSE06": 0.026, "DD-PBE0": 0.027, "r²SCAN": 0.032, "PBEsol": 0.038}, "spin_in_its_sphere_in_HSE06": {"s": 0.001, "p": 0.023}, "isotropic_a_MHz": {"HSE06": -6.0, "DD-PBE0": -5.77, "r²SCAN": -7.28, "PBEsol": -4.86}, "core's_part_of_a_in_HSE06_MHz": 3.89, "axial_b_MHz": {"HSE06": -4.94, "DD-PBE0": -5.08, "r²SCAN": -5.87, "PBEsol": -6.51}, "principal_values_in_HSE06_MHz": [-15.9, -1.11, -1.03], "axis_of_b_in_HSE06": "0.53 0.84 -0.10", "quadrupole_coupling_eQVzz/h_MHz": {"HSE06": -4.49, "DD-PBE0": -4.45, "r²SCAN": -4.3, "PBEsol": -4.03}, "η_in_HSE06": 0.29}, {"nucleus": "¹⁷⁷Hf", "count": 1, "place_Å": "5.45 -1.34 -1.31", "from_the_nearest_atom_with_the_most_spin_Å": 3.38, "neighbours": "7 O at 2.08 to 2.34 Å", "spin_on_each_atom": {"HSE06": -0.003, "DD-PBE0": -0.003, "r²SCAN": -0.003, "PBEsol": -0.001}, "spin_in_its_sphere_in_HSE06": {"d": -0.003}, "isotropic_a_MHz": {"HSE06": -11.1, "DD-PBE0": -10.9, "r²SCAN": -12.4, "PBEsol": -10.9}, "axial_b_MHz": {"HSE06": 0.36, "DD-PBE0": 0.36, "r²SCAN": 0.34, "PBEsol": 0.33}, "principal_values_in_HSE06_MHz": [-11.7, -11.1, -10.4]}], "agreement_between_methods": {"about": "Each is against HSE06. The overlap is 1 − Σ|s − s′|/Σ(|s| + |s′|) over all atoms, and is 1 where their spins are the same. The counts and the mean are over the shells above that have a principal value of 5 MHz or more in HSE06, and the mean is of the changes' sizes, in the principal value whose axis lies nearest to that of HSE06's largest. DD-PBE0 has nearly HSE06's share of exact exchange in this host, so their agreement is little test.", "DD-PBE0": {"overlap_of_the_atoms'_spins": 0.99, "shells_with_the_same_sign_of_a": "6 of 6", "same_strongest_shell": true, "mean_change_in_the_largest_principal_value_percent": 2}, "r²SCAN": {"overlap_of_the_atoms'_spins": 0.96, "shells_with_the_same_sign_of_a": "6 of 6", "same_strongest_shell": true, "mean_change_in_the_largest_principal_value_percent": 9}, "PBEsol": {"overlap_of_the_atoms'_spins": 0.9, "shells_with_the_same_sign_of_a": "6 of 6", "same_strongest_shell": true, "mean_change_in_the_largest_principal_value_percent": 16}}, "host_crystal": {"space_group": "Pca2_1", "primitive_cell_Å": ["0.0000 5.0301 0.0000", "0.0000 0.0000 5.0588", "5.2461 0.0000 0.0000"], "supercell_matrix": [[-2, 1, -1], [1, -2, -1], [-1, -2, 1]], "nearest_image_Å": 12.4}, "run_times": ["a rough start in PBEsol or PBEsol+U, an HSE06 relaxation, and the couplings in HSE06 and then in the three other methods, in VASP (144 atoms): 7,920 s on 16 vCPUs (Intel Xeon)."]}